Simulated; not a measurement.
{"formula": "Sr2MgH6", "space_group": "P-3m1", "property": "band gap", "method": {"name": "HSE06, without phonons or spin–orbit coupling, but for the values that name the coupling", "program": "dft", "known_error": "In our tests on 150 semiconductors to which it gave 1 to 4 eV, HSE06 missed the measured gap by 0.3 eV on average, and was up to about 1 eV too narrow in ionic ones."}, "structure": {"cell": {"a": 5.471, "c": 4.187}, "sites": [["Sr", "2d", "1/3", "2/3", 0.2636], ["Mg", "1a", 0, 0, 0], ["H", "6i", 0.1767, 0.8233, 0.7652]], "relaxed_in": "r²SCAN", "starting_structure": "a calculated one from the Materials Project"}, "values": {"band_gap_eV": 3.72, "gap_type": "indirect", "valence_top_at": "K", "conduction_bottom_at": "Γ", "least_direct_gap_eV": 4.15, "least_direct_gap_at": "Γ", "band_gap_with_spin_orbit_eV": 3.72}, "ground_state": {"method": "r²SCAN", "program": "dft", "energy_above_hull_meV_per_atom": 5, "band_gap_eV": 3.31, "magnetic_order": "none"}, "notes_on_the_results": {"notes": ["Spin–orbit coupling doesn't change the gap in r²SCAN on this structure, and so is taken not to change HSE06's."]}, "run_times": {"this_property": ["HSE06 single point with band energies (9 atoms, 60 k-points, bands at 3 k-points): 8 s on 16 vCPUs (AMD EPYC).", "r²SCAN+SOC single point with band energies (9 atoms, 150 k-points, with a search for the band edges over many further k-points): 6 s on 16 vCPUs (AMD EPYC).", "Together these used 3.7 vCPU-minutes.", "Of these, the runs added for a study of the band edges with spin–orbit coupling (methods run: r²SCAN+SOC) used 96 vCPU-seconds.", "A calculation may also rest on runs that weren't added for it."]}}